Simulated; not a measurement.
{"material": "Pnma Ni₃B(010) on I4/mmm MoSi₂(110)", "family": "joints between two conductors", "design": {"substrate": "MoSi2", "film": "Ni3B", "fit": 1}, "method": "One abrupt interface between two stoichiometric slabs in vacuum, at 0 K, with the film strained to the substrate. Indices are on the axes of each space group's standard setting. Each crystal was relaxed beforehand in r²SCAN+rVV10 in VASP. The learned potential PET-MAD ranked its faces and endings, and with D3 chose the arrangement, and but for magnetic metals and some other magnets set the film's thinning and inner displacements and each slab's far face, which DFT holds as they are. r²SCAN+rVV10 in our DFT code (PAW, 480 eV, dipole correction) relaxed up to 6 Å on each side of the interface, and the same atoms of each slab alone, for up to three pairs of endings. The values are those of the pair with the highest work of separation less the cost of its two cuts, which is the potential's less what the bare slabs gain in DFT.", "check_against_measurements": {"summary": "The works were compared with published values for 30 pairs. The 6 pairs of solid elements, whose values rest on estimated surface energies, were 0.27 J/m² off (root mean square), but the 24 of a metal on a carbide, nitride or boride, mostly measured as liquid drops and then raised by 28% (the median by which the solid metals' calculated surface energies exceed their liquids' measured surface tensions), were 1.3 J/m² too high on average, and their differences hardly beat predicting none (1.15 against 1.26 J/m²). The work functions of 41 faces, nearly all of elements, were 0.31 eV off, and 0.11 eV too low on average. Works between other compounds, and the distance, are unchecked. About a fifth of the library was added after this comparison: most of its magnets, ordered alloys and semimetals, every crystal of over 24 atoms, and those with Pr, Nd or a noble gas.", "properties": {"work of separation": {"bar": "missed, with an error in a change of 1.18 J/m², against a bar of 0.45 and 1.44 for predicting no change", "least_change_taken_as_resolved": "1.45 J/m²"}, "contact potential": {"bar": "missed, with an error in a change of 0.41 eV, against a bar of 0.30 and 0.82 for predicting no change", "least_change_taken_as_resolved": "0.45 eV"}}}, "warnings": ["Nothing tests how far the two crystals would react in time, or whether this interface could be grown. Other faces, endings or oxygen contents can give very different values."], "substrate": {"formula": "MoSi2", "space_group": "I4/mmm", "lattice_lengths_A": [3.198, 3.198, 7.817], "face": "(110)", "cells_in_the_ending": 1, "outer_planes_before_relaxing": "MoSi₂, MoSi₂ at 2.3 Å", "on_the_relaxed_bare_face": "each element's outermost atom lies at a depth of 0.0 Å for Si and 0.1 Å for Mo", "bare_work_function_eV": 4.16}, "film": {"formula": "Ni3B", "space_group": "Pnma", "lattice_lengths_A": [5.139, 6.54, 4.328], "face": "(010)", "cells_in_the_ending": 1, "outer_planes_before_relaxing": "Ni₂, Ni₂ at 0.8 Å, Ni₂B₂ at 2.0 Å", "on_the_relaxed_bare_face": "each element's outermost atom lies at a depth of 0.0 Å for Ni and 1.8 Å for B", "note": "The lattice lengths are the unstrained crystal's, and the bare levels the strained film's.", "bare_work_function_eV": 4.84}, "fit": "3 cells of Ni₃B(010) on 4 of MoSi₂(110), with [001] along [1-11], in 70.7 Å² and 168 atoms; the film is strained by +4.3% and +1.6% in the plane and −2.4% along its normal", "values": {"work_of_separation_J_per_m2": 4.91, "shortest_distance_across_A": 2.18, "contact_potential_eV": 0.68}, "standard_errors": {}, "definitions": {"work_of_separation_J_per_m2": "The energy to part the interface into two relaxed slabs, with the film still strained.", "shortest_distance_across_A": "The shortest distance between an atom of the substrate and one of the film.", "contact_potential_eV": "The film's work function less the substrate's, on the bare faces that join."}, "search": ["the learned potential PET-MAD, with D3's dispersion, relaxed 30 placings of 3 pairs of endings, and has a work of separation of 5.12 J/m² for this one", "MoSi₂ ends, before relaxing and in one cell of its face, in MoSi₂, MoSi₂ at 2.3 Å", "Ni₃B ends, before relaxing and in one cell of its face, in Ni₂, Ni₂ at 0.8 Å, Ni₂B₂ at 2.0 Å"], "other_endings": ["in the same DFT with Ni₃B ending in Ni₂, Ni₂B₂ at 1.2 Å, Ni₂ at 2.5 Å, which ranks 0.55 J/m² behind: contact potential +0.20 eV and work of separation 4.22 J/m², with a bare work function of 4.36 eV for Ni₃B and Ni–Si nearest across (its joined cell's furthest atom, of Ni, moved 0.48 Å)", "in the same DFT with Ni₃B ending in Ni₂B₂, Ni₂ at 1.2 Å, Ni₂ at 2.0 Å, which ranks 0.90 J/m² behind: contact potential +1.01 eV and work of separation 4.00 J/m², with a bare work function of 5.17 eV for Ni₃B and Ni–Si nearest across (its joined cell's furthest atom, of Ni, moved 0.35 Å)"], "bonding": "shortest distance across 2.18 Å (Ni–Si, the film's atom first); contacts within 1.17 times their covalent radii and 0.7 Å of both atoms' shortest: Ni–Si 29.7 per nm² at 2.18–2.73 Å, Ni–Mo 17.0 per nm² at 2.44–2.96 Å", "structure": {"cell_A": [[4.516, 0.0, 0.0], [0.027, 15.659, 0.0], [0.0, 0.0, 38.4]], "symbols": "Mo Si Si Mo Si Si Mo Si Si Mo Si Si Mo Si Si Mo Si Si Mo Si Si Mo Si Si Mo Si Si Mo Si Si Mo Si Si Mo Si Si Mo Si Si Mo Si Si Mo Si Si Mo Si Si Mo Si Si Mo Si Si Mo Si Si Mo Si Si Mo Si Si Mo Si Si Mo Si Si Mo Si Si Ni Ni B B Ni Ni Ni Ni Ni Ni B B Ni Ni Ni Ni Ni Ni B B Ni Ni Ni Ni Ni Ni B B Ni Ni Ni Ni Ni Ni B B Ni Ni Ni Ni Ni Ni B B Ni Ni Ni Ni Ni Ni B B Ni Ni Ni Ni Ni Ni B B Ni Ni Ni Ni Ni Ni B B Ni Ni Ni Ni Ni Ni B B Ni Ni Ni Ni Ni Ni B B Ni Ni Ni Ni Ni Ni B B Ni Ni Ni Ni", "substrate_atoms": 72, "positions_from_the_learned_potential_A": [[1.14, 1.96, 7.12], [3.38, 3.28, 7.04], [3.41, 0.65, 7.04], [0.0, 0.0, 9.31], [2.25, 1.31, 9.27], [0.02, 2.61, 9.27], [1.13, 1.96, 11.53], [3.38, 3.27, 11.53], [3.4, 0.65, 11.53], [0.03, 15.66, 13.76], [2.25, 1.31, 13.77], [0.02, 2.6, 13.78], [1.13, 1.96, 16.01], [3.37, 3.26, 16.04], [3.39, 0.66, 16.03], [0.05, 0.01, 18.13], [2.24, 1.27, 18.47], [0.04, 2.63, 18.27], [3.4, 5.88, 7.12], [1.13, 7.19, 7.04], [1.16, 4.56, 7.04], [2.27, 3.92, 9.31], [4.52, 5.23, 9.27], [2.28, 6.52, 9.27], [3.4, 5.87, 11.53], [1.13, 7.18, 11.53], [1.15, 4.56, 11.53], [2.26, 3.91, 13.77], [4.51, 5.23, 13.78], [2.28, 6.52, 13.78], [3.39, 5.87, 16.02], [1.14, 7.17, 16.04], [1.14, 4.56, 16.02], [2.22, 3.89, 18.17], [0.04, 5.22, 18.26], [2.28, 6.46, 18.43], [1.15, 9.79, 7.12], [3.39, 11.11, 7.04], [3.42, 8.48, 7.04], [0.02, 7.83, 9.31], [2.26, 9.14, 9.27], [0.03, 10.43, 9.27], [1.15, 9.79, 11.53], [3.4, 11.1, 11.53], [3.41, 8.48, 11.53], [4.53, 7.83, 13.78], [2.26, 9.14, 13.78], [0.03, 10.43, 13.79], [1.14, 9.79, 16.04], [3.39, 11.1, 16.08], [3.41, 8.47, 16.04], [0.03, 7.82, 18.18], [2.2, 9.06, 18.26], [0.05, 10.42, 18.29], [3.41, 13.71, 7.12], [1.14, 15.02, 7.04], [1.17, 12.39, 7.04], [2.28, 11.74, 9.31], [4.53, 13.06, 9.27], [2.29, 14.35, 9.27], [3.41, 13.7, 11.53], [1.14, 15.01, 11.53], [1.16, 12.39, 11.53], [2.28, 11.74, 13.78], [4.53, 13.05, 13.78], [2.3, 14.34, 13.77], [3.42, 13.69, 16.01], [1.16, 15.01, 15.98], [1.17, 12.38, 16.06], [2.26, 11.74, 18.29], [0.06, 13.17, 18.25], [2.26, 14.36, 18.24], [2.1, 5.86, 31.36], [1.09, 8.47, 31.36], [2.87, 7.64, 31.23], [0.33, 10.25, 31.23], [3.41, 9.26, 30.36], [4.3, 6.65, 30.36], [2.02, 7.37, 29.39], [1.17, 9.98, 29.39], [3.33, 10.75, 28.27], [4.38, 8.15, 28.27], [2.51, 8.93, 28.21], [0.68, 6.32, 28.21], [1.17, 9.96, 27.03], [2.02, 7.35, 27.03], [4.28, 6.63, 26.25], [3.43, 9.24, 26.25], [2.13, 5.84, 25.05], [1.05, 8.45, 25.05], [2.96, 7.67, 25.05], [0.23, 10.28, 25.05], [3.41, 9.24, 23.85], [4.32, 6.68, 23.87], [2.04, 7.39, 22.98], [1.15, 9.96, 23.03], [3.3, 10.81, 21.93], [4.36, 8.2, 21.86], [2.48, 8.97, 21.83], [0.69, 6.36, 21.84], [1.24, 10.04, 20.53], [1.79, 7.54, 20.47], [4.02, 6.46, 20.12], [3.48, 9.41, 19.99], [2.09, 0.64, 31.36], [1.08, 3.25, 31.36], [2.86, 2.42, 31.23], [0.32, 5.03, 31.23], [3.4, 4.04, 30.36], [4.29, 1.43, 30.36], [2.02, 2.15, 29.39], [1.16, 4.76, 29.39], [3.32, 5.53, 28.27], [4.37, 2.93, 28.27], [2.5, 3.71, 28.21], [0.67, 1.1, 28.21], [1.16, 4.74, 27.03], [2.01, 2.13, 27.03], [4.27, 1.41, 26.25], [3.42, 4.02, 26.25], [2.12, 0.62, 25.05], [1.04, 3.23, 25.05], [2.95, 2.45, 25.05], [0.22, 5.06, 25.05], [3.37, 4.02, 23.91], [4.29, 1.4, 23.88], [2.04, 2.13, 22.99], [1.13, 4.77, 23.0], [3.33, 5.52, 22.07], [4.37, 2.93, 22.05], [2.49, 3.73, 21.84], [0.66, 1.13, 21.86], [1.54, 5.0, 20.51], [1.69, 2.44, 20.47], [3.95, 1.43, 20.1], [3.81, 3.97, 20.08], [2.11, 11.08, 31.36], [1.09, 13.69, 31.36], [2.88, 12.86, 31.23], [0.34, 15.47, 31.23], [3.42, 14.48, 30.36], [4.31, 11.87, 30.36], [2.03, 12.59, 29.39], [1.18, 15.2, 29.39], [3.31, 0.32, 28.27], [4.39, 13.37, 28.27], [2.52, 14.15, 28.21], [0.69, 11.54, 28.21], [1.18, 15.18, 27.03], [2.03, 12.57, 27.03], [4.29, 11.85, 26.25], [3.44, 14.46, 26.25], [2.14, 11.06, 25.05], [1.06, 13.67, 25.05], [2.97, 12.89, 25.05], [0.24, 15.5, 25.05], [3.43, 14.46, 23.88], [4.3, 11.84, 23.87], [2.04, 12.59, 23.09], [1.17, 15.2, 23.02], [3.31, 0.28, 21.98], [4.44, 13.37, 21.96], [2.48, 14.15, 21.87], [0.73, 11.53, 21.87], [1.34, 15.45, 20.51], [2.02, 12.59, 20.69], [4.31, 11.89, 19.99], [3.57, 14.38, 20.05]], "relaxed_positions_A": [[1.14, 1.96, 7.12], [3.38, 3.28, 7.04], [3.41, 0.65, 7.04], [0.0, 0.0, 9.31], [2.25, 1.31, 9.27], [0.02, 2.61, 9.27], [1.13, 1.96, 11.53], [3.38, 3.27, 11.53], [3.4, 0.65, 11.53], [0.03, 15.65, 13.77], [2.25, 1.31, 13.78], [0.01, 2.6, 13.8], [1.13, 1.96, 16.02], [3.37, 3.26, 16.06], [3.39, 0.65, 16.04], [0.03, 0.0, 18.17], [2.23, 1.24, 18.48], [0.04, 2.65, 18.27], [3.4, 5.88, 7.12], [1.13, 7.19, 7.04], [1.16, 4.56, 7.04], [2.27, 3.92, 9.31], [4.52, 5.23, 9.27], [2.28, 6.52, 9.27], [3.4, 5.87, 11.53], [1.13, 7.18, 11.53], [1.15, 4.56, 11.53], [2.26, 3.91, 13.77], [4.51, 5.22, 13.8], [2.28, 6.52, 13.79], [3.4, 5.87, 16.03], [1.14, 7.17, 16.06], [1.15, 4.56, 16.04], [2.22, 3.89, 18.24], [0.05, 5.24, 18.3], [2.27, 6.45, 18.44], [1.15, 9.79, 7.12], [3.39, 11.11, 7.04], [3.42, 8.48, 7.04], [0.02, 7.83, 9.31], [2.26, 9.14, 9.27], [0.03, 10.43, 9.27], [1.15, 9.79, 11.53], [3.4, 11.1, 11.53], [3.41, 8.48, 11.53], [4.53, 7.83, 13.78], [2.26, 9.14, 13.79], [0.02, 10.43, 13.8], [1.14, 9.79, 16.05], [3.39, 11.09, 16.1], [3.4, 8.47, 16.06], [0.02, 7.81, 18.22], [2.19, 9.03, 18.3], [0.05, 10.43, 18.31], [3.41, 13.71, 7.12], [1.14, 15.02, 7.04], [1.17, 12.39, 7.04], [2.28, 11.74, 9.31], [4.53, 13.06, 9.27], [2.29, 14.35, 9.27], [3.41, 13.7, 11.53], [1.14, 15.01, 11.53], [1.16, 12.39, 11.53], [2.28, 11.74, 13.79], [4.53, 13.05, 13.8], [2.3, 14.34, 13.78], [3.41, 13.69, 16.03], [1.16, 15.01, 16.01], [1.17, 12.38, 16.07], [2.26, 11.72, 18.33], [0.06, 13.17, 18.27], [2.25, 14.33, 18.33], [2.11, 5.88, 31.41], [1.09, 8.49, 31.41], [2.87, 7.66, 31.28], [0.34, 10.27, 31.28], [3.42, 9.28, 30.41], [4.31, 6.67, 30.41], [2.03, 7.39, 29.45], [1.18, 10.0, 29.45], [3.34, 10.77, 28.32], [4.39, 8.17, 28.32], [2.52, 8.95, 28.26], [0.69, 6.34, 28.26], [1.18, 9.98, 27.08], [2.03, 7.37, 27.08], [4.29, 6.65, 26.3], [3.44, 9.26, 26.3], [2.14, 5.86, 25.1], [1.06, 8.47, 25.1], [2.97, 7.69, 25.1], [0.24, 10.3, 25.1], [3.43, 9.26, 23.89], [4.33, 6.71, 23.92], [2.03, 7.41, 23.01], [1.16, 9.99, 23.08], [3.27, 10.85, 21.97], [4.37, 8.24, 21.89], [2.47, 8.99, 21.85], [0.68, 6.39, 21.89], [1.23, 10.08, 20.57], [1.76, 7.58, 20.48], [3.96, 6.47, 20.17], [3.46, 9.46, 20.02], [2.1, 0.66, 31.41], [1.09, 3.27, 31.41], [2.87, 2.44, 31.28], [0.33, 5.05, 31.28], [3.41, 4.06, 30.41], [4.3, 1.45, 30.41], [2.02, 2.17, 29.45], [1.17, 4.78, 29.45], [3.33, 5.56, 28.32], [4.38, 2.95, 28.32], [2.51, 3.73, 28.26], [0.68, 1.12, 28.26], [1.17, 4.76, 27.08], [2.02, 2.15, 27.08], [4.28, 1.43, 26.3], [3.43, 4.04, 26.3], [2.13, 0.64, 25.1], [1.05, 3.25, 25.1], [2.96, 2.47, 25.1], [0.23, 5.08, 25.1], [3.39, 4.03, 23.96], [4.29, 1.43, 23.94], [2.03, 2.17, 23.05], [1.15, 4.79, 23.06], [3.34, 5.54, 22.14], [4.39, 2.95, 22.1], [2.51, 3.75, 21.88], [0.68, 1.15, 21.89], [1.55, 5.05, 20.56], [1.74, 2.43, 20.51], [4.0, 1.46, 20.12], [3.83, 4.0, 20.12], [2.12, 11.1, 31.41], [1.1, 13.71, 31.41], [2.88, 12.88, 31.28], [0.35, 15.49, 31.28], [3.43, 14.5, 30.41], [4.32, 11.89, 30.41], [2.04, 12.61, 29.45], [1.18, 15.22, 29.45], [3.32, 0.34, 28.32], [4.4, 13.39, 28.32], [2.52, 14.17, 28.26], [0.7, 11.56, 28.26], [1.19, 15.2, 27.08], [2.04, 12.59, 27.08], [4.3, 11.87, 26.3], [3.44, 14.48, 26.3], [2.15, 11.08, 25.1], [1.07, 13.69, 25.1], [2.98, 12.91, 25.1], [0.25, 15.52, 25.1], [3.44, 14.48, 23.92], [4.3, 11.86, 23.91], [2.04, 12.63, 23.14], [1.18, 15.24, 23.08], [3.29, 0.35, 22.03], [4.46, 13.41, 22.02], [2.5, 14.19, 21.94], [0.73, 11.56, 21.91], [1.34, 15.42, 20.58], [2.02, 12.65, 20.73], [4.3, 11.93, 20.03], [3.58, 14.43, 20.13]], "largest_force_eV_per_A": 0.017}, "run_times": ["structure search with the learned potential PET-MAD and D3 (168 atoms): 339 s on 16 vCPUs (AMD EPYC).", "r²SCAN+rVV10 relaxation of a slab in our DFT code, 7 runs (72 to 168 atoms): 56 to 1,506 s each on 16 vCPUs (AMD EPYC, Intel Xeon).", "r²SCAN+rVV10 single point of a slab in our DFT code, 7 runs (72 to 168 atoms): 41 to 476 s each on 16 vCPUs (AMD EPYC, Intel Xeon)."]}